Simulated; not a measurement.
{"formula": "C2H2KN5O2", "space_group": "P2_1/c", "property": "relaxed structure and formation energy", "method": {"name": "r²SCAN+rVV10", "program": "dft", "known_error": "On molecular and organic crystals with hydrogen in our tests, none with a Hubbard U, it put 14 formation energies 0.1 eV per atom below their measured enthalpies, and made volumes 5% too small, on average. Its competing phases and elements may have used one too. Put on one zero, their energies agreed within 0.13 meV per atom in nine of ten, but about one magnetic run in fifty ended in another state."}, "notes": ["The hull is built from a list of measured and predicted phases of these elements, in the same method. Most of those were relaxed by a learned potential and then loosely by DFT, which in a few left the potential's cell as it was.", "An organic compound can lie far above the hull and still keep, since its bonds change only over high barriers.", "The groups are judged by their atoms' distances, and leave out bonds to metals.", "A label such as C1 counts that element's sites, in the structure's order.", "The formation energy is relative to bcc K, graphite, O₂ molecules, N₂ molecules and H₂ molecules.", "Our list of phases has no other structure of this formula, so none was compared.", "The gap in r²SCAN+rVV10 is typically 20 to 30% too narrow, by our tests."], "structure": {"cell": {"a": 7.431, "b": 4.899, "c": 16.551, "beta": 108.48}, "sites": [["K", "4e", 0.2436, 0.0874, 0.2487], ["C", "4e", 0.2247, 0.0479, 0.5439], ["C", "4e", 0.394, 0.6808, 0.5777], ["O", "4e", 0.0504, 0.5291, 0.4153], ["O", "4e", 0.1578, 0.5961, 0.3084], ["N", "4e", 0.164, 0.6407, 0.3844], ["N", "4e", 0.2704, 0.0183, 0.6267], ["N", "4e", 0.2996, 0.6864, 0.9266], ["N", "4e", 0.2991, 0.6602, 0.0104], ["N", "4e", 0.3782, 0.7163, 0.1482], ["H", "4e", 0.1418, 0.2114, 0.5062], ["H", "4e", 0.4697, 0.4966, 0.5724]], "relaxed_in": "r²SCAN+rVV10", "before_relaxation": {"source": "a measured one from the Crystallography Open Database", "space_group": "P2_1/c", "cell": {"a": 7.967, "b": 4.818, "c": 16.812, "beta": 110.17}, "sites": [["K", "4e", 0.2401, 0.0839, 0.2449], ["C", "4e", 0.227, 0.0384, 0.5446], ["C", "4e", 0.403, 0.6883, 0.5803], ["O", "4e", 0.0554, 0.5459, 0.4169], ["O", "4e", 0.1502, 0.5975, 0.3107], ["N", "4e", 0.1644, 0.6445, 0.3866], ["N", "4e", 0.2758, 0.0141, 0.6264], ["N", "4e", 0.2994, 0.6922, 0.9284], ["N", "4e", 0.3037, 0.6622, 0.0124], ["N", "4e", 0.3902, 0.7135, 0.1497], ["H", "4e", 0.1503, 0.1745, 0.5127], ["H", "4e", 0.4716, 0.5348, 0.5775]]}}, "values": {"formation_energy_eV_per_atom": -0.151, "energy_above_hull_meV_per_atom": 560, "cohesive_energy_eV_per_atom": 4.38, "band_gap_eV": 4.25, "gap_is_direct": true, "least_direct_gap_eV": 4.25, "density_g_per_cm3": 1.94, "volume_Å3_per_atom": 11.91, "magnetic_order": "none", "covalent_groups_of_non_metals_per_formula_unit": {"C2H2N5O2": 1}, "dimensions_of_bonding": 3, "is_polar": false, "nearest_neighbours_Å": {"C–H": 1.08, "O–N": 1.24, "C–N": 1.31, "N–N": 1.33, "K–O": 2.75}, "neighbours": {"K": "4 O (1 at 2.75, 2 at 2.83 and 1 at 2.91 Å) and 5 N (2 at 2.85, 1 at 2.86 and 2 at 3.14 Å) [1 more N at 3.32 Å]", "C1 and C2": "1 H at 1.08 Å and 2 N at 1.31 to 1.36 Å (N–C–N 110°)", "O1": "1 N at 1.24 Å and 1 K at 2.91 Å", "O2": "1 N at 1.26 Å and 3 K (1 at 2.75 and 2 at 2.83 Å)", "N1": "2 O at 1.24 and 1.26 Å and 1 N at 1.33 Å", "N2": "1 C at 1.31 Å, 1 N at 1.38 Å (C–N–N 107°) and 1 K at 2.85 Å", "N3": "2 N at 1.33 and 1.39 Å (110° apart) and 1 K at 3.14 Å", "N4": "2 C at 1.36 Å and 1 N at 1.39 Å", "N5": "1 C at 1.31 Å, 1 N at 1.38 Å (C–N–N 107°) and 2 K at 2.85 and 2.86 Å", "H1 and H2": "1 C at 1.08 Å"}, "shortest_distances_of_other_pairs_Å": {"K–C": 3.45}, "lowest_mixture_of_other_formulas": [{"formula": "K2C3O3N3H", "space_group": "Cmcm", "share_of_atoms": 0.5, "formation_energy_eV_per_atom": -1.063}, {"formula": "N2", "space_group": "P4_2/mnm", "share_of_atoms": 0.25, "formation_energy_eV_per_atom": -0.047, "structure_is_from": "the Materials Project"}, {"formula": "NH4CH2O2N", "space_group": "Ibam", "share_of_atoms": 0.229, "formation_energy_eV_per_atom": -0.731, "structure_is_from": "the Materials Project"}, {"formula": "C", "share_of_atoms": 0.021}], "energy_above_that_mixture_meV_per_atom": 560}, "measured": ["Measured at an unlisted temperature: a = 7.967 Å, b = 4.818 Å, c = 16.812 Å and β = 110.17° (Vasiliev et al., Acta Crystallographica E, 2003; COD 2201785). The relaxed volume is 5.7% smaller. In the measured cell, the relaxed fractional coordinates put every atom but H within 0.10 Å of its measured place, and every H within 0.21 Å. A measured place of H is often rough, above all where it was found with X-rays, which hardly see H and put it too near the atom that it is bonded to.", "Measured: volume 12.62 Å³/atom (293 K, diffraction)."], "notes_on_the_results": {"notes": ["DFT reaches this structure both by itself and after a learned potential has taken the relaxation's first steps. No distortion of lower symmetry was looked for, except any that an order of spins or orbitals brings, so the crystal may be unstable against one.", "Its volume ends 6% smaller and its cell's a ends 7% shorter than in the measured structure from which it began.", "The relaxed crystal is itself among the listed phases, and the Materials Project or the COD lists a sample in its space group.", "No moments survive from a start with parallel spins.", "The band gap is direct, at the zone-boundary point k = (0, 0.5, 0). The valence bands are as high at a point near k = (0.51, 0.45, −0.06), to within 0.01 eV. Here k is in the reciprocal axes of the conventional cell."]}, "run_times": {"relaxation_and_ground_state": ["The learned potential PET-MAD, first guess at the structure, which DFT may not use (48 atoms): 31 s on 4 vCPUs (AMD EPYC).", "r²SCAN+rVV10 single point, 3 runs (48 atoms): from 13 s to 22 s (both of those: 18 k-points, spin-polarised) on 16 vCPUs (AMD EPYC), summing to 52 s.", "r²SCAN+rVV10 relaxation, 4 runs (48 atoms): from 7 s (12 k-points, 2 steps) to 24 s (18 k-points, 13 steps) on 16 vCPUs (AMD EPYC), summing to 64 s.", "r²SCAN+rVV10 single point with band energies, 2 runs (48 atoms, 18 k-points): 19 s (bands at 53 k-points) and 21 s (bands at 62 k-points) on 16 vCPUs (AMD EPYC).", "Together these used 44 vCPU-minutes."]}}